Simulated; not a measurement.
{"formula": "Hf2Mn3Ga", "space_group": "P6_3/mmc", "property": "electric field gradients and quadrupole couplings", "method": {"name": "r²SCAN", "program": "dft", "known_error": "In our tests on 74 crystals, none a known magnet or with a U, 83 quadrupole couplings lay typically 10% from the measured ones, but small ones can be far off, and in four salts with nearly degenerate d orbitals Fe's Mössbauer splittings were mostly 1.6 to 3 times too large."}, "notes": ["The gradients are for atoms at rest. Vzz is the tensor's principal value of largest size. A coupling is the size of eQVzz/h, for the isotope's tabulated quadrupole moment Q (Stone, IAEA, INDC(NDS)-0833, 2021).", "Spin–orbit coupling is left out, which can move the gradients at and beside Hf. In our tests it moved some heavy elements' by next to nothing, and Bi's in Bi₂Se₃ by over half.", "The remaining notes are on the crystal's structure and ground state.", "r²SCAN can give a metal moments that are too large, or that the real one lacks, and can choose the wrong order.", "r²SCAN's large moments on Mn made several metals' volumes over 5% too large in our tests."], "caution": "Some of these results are doubtful; see the notes after them.", "values": {"sites": {"Hf": {"Vzz_1e21_V_per_m2": -7.78, "asymmetry": 0.16, "isotope": "177Hf", "quadrupole_coupling_size_MHz": 634, "highest_NQR_line_MHz": 136}, "Mn": {"Vzz_1e21_V_per_m2": -3.44, "asymmetry": 0.29, "isotope": "55Mn", "quadrupole_coupling_size_MHz": 27.4, "highest_NQR_line_MHz": 8.09}, "Ga": {"Vzz_1e21_V_per_m2": -2.72, "asymmetry": 0.22, "Vzz_axis": "along c", "isotope": "69Ga", "quadrupole_coupling_size_MHz": 11.3, "highest_NQR_line_MHz": 5.67}}}, "structure": {"cell": {"a": 5.24, "c": 8.256}, "sites": [["Hf", "4f", "1/3", "2/3", 0.0551], ["Mn", "6h", 0.8295, 0.659, 0.25], ["Ga", "2a", 0, 0, 0]], "relaxed_in": "r²SCAN", "starting_structure": "a guess, made by putting other elements into a structure that a learned potential had relaxed, and scaling its cell"}, "ground_state": {"method": "r²SCAN", "program": "dft", "energy_above_hull_meV_per_atom": 0, "magnetic_order": "antiferromagnetic"}, "notes_on_the_results": {"notes": ["By Löwdin's projections, Ga's p orbital along the axis of Vzz holds 1.04 electrons, and the two across it 1.00 each on average. These counts move charge from anions to cations, so they compare only between sites with like neighbours, and to about 0.03 electron. In our tests an imbalance of under 0.2 electron followed the gradient poorly.", "At Hf and Mn, a coarser mesh of k-points may change the gradient by up to a quarter, or by 0.04 × 10²¹ V/m² where it is small.", "The gradients are those of the magnetic state, whose order, uneven filling of the orbitals or slight distortion can give a site a gradient or an asymmetry that the structure's symmetry forbids. Where it makes a site's atoms differ, the largest is given. Vzz runs from −3.44 to −2.67 at Mn. An NQR line leaves out the hyperfine field of that order, which would split it.", "The remaining notes are on the crystal's structure and ground state.", "In its magnetic order, a distortion shifts atoms by up to 0.05 Å, which is averaged out in the structure that is given."]}, "run_times": {"this_property": ["r²SCAN single point with electric field gradients, 2 runs (24 atoms, spin-polarised): 99 s (224 k-points) and 6.5 min (504 k-points) on 16 vCPUs (Intel Xeon).", "r²SCAN single point (24 atoms, 224 k-points, spin-polarised): 3.8 min on 16 vCPUs (Intel Xeon).", "Together these used 3.2 vCPU-hours."]}}